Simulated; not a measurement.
{"formula": "MnCrO4", "space_group": "P2_1/c", "property": "relaxed structure and formation energy", "method": {"name": "r²SCAN+U (U = 1.7 eV on Mn and 1 eV on Cr)", "program": "dft", "known_error": "On oxides and halides with a U in our tests, it missed measured formation enthalpies by 0.03 eV per atom and volumes by 1% on average. Its competing phases and elements may have used any of our builds. Put on one zero, their energies agreed within 0.13 meV per atom in nine of ten, but about one magnetic run in fifty ended in another state."}, "notes": ["A learned potential took the relaxation's first steps, and DFT finished it. No distortion of lower symmetry was looked for, except any that an order of spins or orbitals brings, so the crystal may be unstable against one.", "The hull is built from a list of measured and predicted phases of these elements, in the same method. Most of those were relaxed by a learned potential and then loosely by DFT, which in a few left the potential's cell as it was.", "The energies of the metals with a U, and of O₂, F₂ and Cl₂, each have a shift that is fitted to measured formation enthalpies.", "A label such as O1 counts that element's sites, in the structure's order.", "The formation energy is relative to Mn's fitted energy, Cr's fitted energy and O₂'s fitted energy.", "Its gap is called direct or indirect in the zone of the magnetic cell, which is twice as large as the crystal's primitive cell and folds its bands.", "In our tests on oxides of divalent Mn or Ni, the gap in r²SCAN with a U was mostly too narrow, by up to 1.8 eV.", "r²SCAN+U can choose the wrong magnetic order, or give one to a crystal that really has none."], "caution": "Some of these results are doubtful; see the notes after them.", "structure": {"cell": {"a": 5.475, "b": 8.28, "c": 8.088, "beta": 124.88}, "sites": [["Mn", "4e", 0.1542, 0.0566, 0.3812], ["Cr", "4e", 0.3525, 0.6867, 0.6193], ["O", "4e", 0.1466, 0.6448, 0.0605], ["O", "4e", 0.185, 0.5658, 0.4272], ["O", "4e", 0.3231, 0.2365, 0.8272], ["O", "4e", 0.4041, 0.5956, 0.8222]], "relaxed_in": "r²SCAN+U (U = 1.7 eV on Mn and 1 eV on Cr)", "before_relaxation": {"source": "a calculated one from the Alexandria database", "space_group": "P2_1/c", "cell": {"a": 5.614, "b": 8.437, "c": 8.204, "beta": 124.92}, "sites": [["Mn", "4e", 0.1584, 0.0579, 0.3841], ["Cr", "4e", 0.3478, 0.6874, 0.6178], ["O", "4e", 0.144, 0.6447, 0.0599], ["O", "4e", 0.18, 0.568, 0.4241], ["O", "4e", 0.332, 0.2378, 0.8301], ["O", "4e", 0.4026, 0.5943, 0.8208]]}}, "values": {"formation_energy_eV_per_atom": -1.869, "energy_above_hull_meV_per_atom": 88, "band_gap_eV": 1.63, "gap_is_direct": false, "least_direct_gap_eV": 1.65, "density_g_per_cm3": 3.77, "volume_Å3_per_atom": 12.53, "magnetic_order": "antiferromagnetic", "kind_of_order_is_decided_in_this_method": true, "net_moment_μB_per_formula_unit": 0.0, "dimensions_of_bonding": 3, "is_polar": false, "nearest_neighbours_Å": {"Cr–O": 1.62, "Mn–O": 2.09}, "neighbours": {"Mn": "6 O at 2.09 to 2.25 Å", "Cr": "4 O (2 at 1.62 and 2 at 1.68 Å) [CrO₄ tetrahedron]", "O1": "1 Cr at 1.68 Å and 2 Mn at 2.09 and 2.23 Å", "O2": "1 Cr at 1.62 Å and 1 Mn at 2.09 Å (Cr–O–Mn 143°)", "O3": "1 Cr at 1.62 Å and 1 Mn at 2.11 Å (Cr–O–Mn 134°)", "O4": "1 Cr at 1.68 Å and 2 Mn at 2.11 and 2.25 Å"}, "shortest_distances_of_other_pairs_Å": {"Mn–Mn": 3.25, "Mn–Cr": 3.44}, "lowest_mixture_of_other_formulas": [{"formula": "CrO2", "space_group": "P4_2/mnm", "share_of_atoms": 0.5, "formation_energy_eV_per_atom": -2.077, "structure_is_from": "the Materials Project"}, {"formula": "MnO2", "space_group": "P4_2/mnm", "share_of_atoms": 0.5, "formation_energy_eV_per_atom": -1.836, "structure_is_from": "the Materials Project"}], "energy_above_that_mixture_meV_per_atom": 88}, "measured": ["Measured on Mn0.5Cr0.5O2 (alloy, orthorhombically distorted rutile, CaCl2 type, Pnnm): saturation moment per atom 0.107 μB.", "Measured on MnCrO4 (Cmcm): volume 12.84 Å³/atom (298 K, diffraction)."], "notes_on_the_results": {"notes": ["Through its 6 O, Mn shares edges with 2 Mn, and corners with 6 Cr. Through its 4 O, Cr shares corners with 6 Mn.", "Another structure of this formula, one built by analogy with a form of MnMoO₄, in space group P2/c, lies 42 meV per atom below the crystal. That structure has a formation energy of −1.911 eV per atom and 9.3 Å³ per atom, and is listed with 12 atoms in its primitive cell. On its own mesh of k-points, that structure's gap is zero in r²SCAN+U (a full calculation may find another magnetic order, and a gap that differs by about 1 eV).", "Another structure of this formula, a measured one (COD 4336422) in space group Cmcm, lies 20 meV per atom below the crystal.", "Occupations of the d shells' natural orbitals, out of 1 for each spin, with U = 1 eV on Cr and 1.7 eV on Mn: Mn, majority 0.99 × 3, 0.96, 0.94 and minority 0.10, 0.08, 0.04, 0.03 × 2; Cr, majority 0.46, 0.45, 0.44, 0.43, 0.41 and minority 0.44 × 2, 0.43, 0.41, 0.40."]}, "run_times": {"relaxation_and_ground_state": ["The learned potential PET-OMat, first guess at the structure, which DFT may not use (24 atoms): 9 s on 4 vCPUs (AMD EPYC).", "r²SCAN+U single point, 14 runs (spin-polarised): from 9 s (24 atoms, 24 k-points, light settings) to 51 s (48 atoms, 60 k-points) on 16 vCPUs (Intel Xeon), summing to 4.7 min.", "r²SCAN+U single point, 5 runs (24 atoms, 24 k-points, spin-polarised, light settings): 17 to 39 s each on 4 vCPUs (Intel Xeon), summing to 2.2 min.", "r²SCAN+U relaxation, 2 runs (spin-polarised): 10 s (24 atoms, 36 k-points, 6 steps) and 67 s (48 atoms, 24 k-points, 5 steps) on 16 vCPUs.", "r²SCAN+U single point with band energies, 2 runs (48 atoms, 60 k-points, spin-polarised): 65 s (bands at 78 k-points) and 3.0 min (bands at 60 k-points) on 16 vCPUs.", "Together these used 2.8 vCPU-hours."]}}